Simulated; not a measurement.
{"reaction": "[Zn(H₂PO₄)₂(H₂O)₃] + H₂PO₄⁻ ⇌ [Zn(H₂PO₄)₃(H₂O)₃]⁻", "what": "Binding of H₂PO₄⁻, to give Zn(II) with 3 × phosphate, at a net charge of −1", "ligand": {"name": "phosphate", "as_a_neutral_molecule": "H₃PO₄", "SMILES_without_its_movable_protons,_and_with_its_donors_numbered": "[O-:1]P([O-:2])([O-:3])=[O:4]"}, "about": "An equilibrium in water at 25 °C and infinite dilution, of the sort that decides what wet etches, cleans and polishes dissolve and keep in solution. A complex here has one central atom, and is given in its lowest form found, with whatever number of bound waters that has. Ions and ligands are crossed to fill series, so many of these species would really precipitate, polymerise or react further, or form too slowly to be seen, and none of that is considered.", "series": ["Binding of H₂PO₄⁻, to give M(II) with 3 × phosphate, at a net charge of −1", "Binding of L, with a charge of −1, to give Zn(II) with 3 × L, at a net charge of −1", "Binding of H₂PO₄⁻, to give Zn(II) with n × phosphate, at a net charge of +2 − n"], "method": {"solvent": "There are two models of the water, both inside a continuum. The fuller one gives each solute 12 explicit outer waters, beyond any that are bound to its centre. The other has no outer waters. The continuum has no hydrogen bonds, and hydrates small or highly charged ions too weakly, so without outer waters a reaction that neutralises charge is often too favourable by many powers of ten.", "structures": "The learned potential OrbMol-v2, with a cheap continuum and corrections from DFT, searched the number of bound waters, the donors, the protons' places, the shape and the conformation. The lowest forms were then relaxed in B3LYP-D4 by PySCF, in C-PCM water with SMD's radii, with def2-SVP on H to F, def2-TZVP on heavier atoms (less the main groups' f functions), and diffuse functions on N, chalcogens and halogens. They were ranked by their free energy in ωB97M-V, the main method, less 8 kJ/mol for each bound water, which is our estimate of its gain from outer waters. The lowest was given outer waters, as were any close second and any likely form with one or two more bound waters, which may last only among outer ones. The lowest of those was then taken, by that method and the potential's vibrations, or by DFT's own where those were in doubt. It's used in every method. The model with no outer waters uses the form from which that cluster was begun, which needn't be its own lowest. Except under its clusters, a species is described below as it is with no outer waters.", "outer_waters": "The learned potential searched about 250 arrangements of the outer waters on that form, and B3LYP-D4 relaxed the whole of the likeliest cluster in which the solute keeps its protons and ligands. Its vibrations are from one-sided differences of DFT's forces, less the potential's estimate of their anharmonic error. A solute X has the chemical potential of X(H₂O)₁₂, less that of (H₂O)₁₂ at a twelfth of the liquid's concentration. One minimum so stands for the liquid's many arrangements. Bound waters may come off as it relaxes, which leaves more than 12 outer ones, and those further ones are subtracted at water's own chemical potential. The solute's conformation isn't searched again among the waters, so it may keep an inner hydrogen bond that they would really open. A free ligand, or an ion with only water's ligands, usually has the mean of two or three independent searches. Any CCSD(T) value with outer waters is ωB97M-V's, plus what CCSD(T) changes in the reaction without them, in which each proton is for this counted as H₃O⁺ less H₂O. There is none if a species has another form among the waters.", "free_energies": "All methods share the terms for nuclear motion: a rigid rotor with B3LYP-D4's unscaled harmonic vibrations, from differences of its forces, with Grimme's free-rotor entropy for modes under about 100 cm⁻¹. Small imaginary wavenumbers, which waters' nearly free turns often give, count as real. The terms include the spin's multiplicity and the symmetry number, which for a complex and its clusters is that of its donors on the nearest ideal polyhedron, halved if it's chiral and its ligand isn't. A linear complex has the whole molecule's, if that is larger. Other forms, conformers and orbital degeneracy aren't counted. Solutes are at 1 mol/L, and water is the pure liquid.", "energies": "Final energies are single points by PySCF, in the def2-TZVPD basis with density fitting, in SMD's continuum of water at 25 °C, with SMD18's radii for Br and I and at least 2 Å for each metal. Elements past Kr have def2's scalar-relativistic core potentials, and there is no other relativity, no spin–orbit coupling and no counterpoise correction. The second continuum is C-PCM, with 1.2 times the van der Waals radii (1.32 Å for H, and at least 2.4 Å for metals) and no surface tensions. The values in a vacuum are on the same structures. There most ions with two or more negative charges don't bind their last electrons, which only the basis holds in.", "water": "With outer waters, a water molecule's chemical potential is the step from (H₂O)₁₂ to (H₂O)₁₃, by the means of about 16 searches of each. Without them, it's that of one molecule in the continuum, at 55.34 mol/L.", "properties": "Charges, spins and Wiberg's bond orders are of ωB97M-V's orbitals in SMD, in intrinsic atomic orbitals that are built on the free atoms' Hartree–Fock orbitals. The frontier levels are that calculation's too, where the lowest empty one is often a diffuse state, and the dipole is about the centre of mass.", "tests": "Of 464 species that were searched again with twice the starts, 13 came out over 14 kJ/mol lower with outer waters, which is 2.5 powers of ten in a constant, and 13 as much higher. The largest fall was 25 kJ/mol. Of 925 searches of outer waters on ions that had several, 1 ended over 25 kJ/mol above their middle one, or the lower of two. Such a stray is left out, but wouldn't be noticed in a complex with a ligand, which nearly always has only one. In 189 reactions with no outer waters, ωB97M-V/def2-QZVPPD was 2.9 kJ/mol from the main method on average (4.2% of their free energies' mean size). In 189 reactions with no outer waters, ωB97M-V by Psi4 was 0.9 kJ/mol from the main method on average (1.3% of their free energies' mean size).", "runs": "The runs below include those on rival forms, whose warnings needn't apply to the forms that are used."}, "results": [{"model": "with 12 outer waters", "equation": "[Zn(H₂PO₄)₂(H₂O)₃] + H₂PO₄⁻ ⇌ [Zn(H₂PO₄)₃(H₂O)₃]⁻", "known_error": "Against 553 binding constants that were measured, or follow from measured constants, ωB97M-V's values with 12 outer waters were 2.5 powers of ten off on average (50% of their mean size), with a mean error of +1.8. The other methods' average misses were: PBE0-D3(BJ) 3.3, r²SCAN-D4 2.9, CCSD(T) 2.5 (on 131). Between like-charged cases that differ only in the ion or the ligand, the 2741 changes were off by 67% of their measured mean size, and 92% of the 1754 of a power of ten or more had the right sign. Within one oxidation state, the 2708 changes were off by 67% of their measured mean size, and 92% of the 1736 of a power of ten or more had the right sign. The check of ωB97M-V, whose marks were 2 powers of ten, 50% and 85%, was missed. For the 270 with a ligand that we class, like this one, as binding by one donor, the mean error was +0.3, with a standard deviation of 1.9. For the 16 with this case's charges, the mean error was −0.1, with a standard deviation of 2.0. For the 45 with this ion, the mean error was +2.7, with a standard deviation of 2.1. For the 30 with this ligand, the mean error was −0.5, with a standard deviation of 2.0.", "scatter": "Independent searches of one solute's outer waters scatter by about 6 kJ/mol, which here is a standard deviation of about 1.5 in the value.", "log₁₀ K of binding": {"ωB97M-V": -1.0, "PBE0-D3(BJ)": -2.5, "r²SCAN-D4": -3.3}, "agreement": "The 3 methods agree in sign, and span 2.3, or 230% of ωB97M-V's value. They share the structures and the model of the water, whose errors aren't in that spread."}, {"model": "with no outer waters", "equation": "[Zn(H₂PO₄)₂(H₂O)₃] + H₂PO₄⁻ ⇌ [Zn(H₂PO₄)₃(H₂O)₃]⁻", "known_error": "Against 553 binding constants that were measured, or follow from measured constants, ωB97M-V's values with no outer waters were 9.3 powers of ten off on average (185% of their mean size), with a mean error of +9.3. The other methods' average misses were: PBE0-D3(BJ) 10.0, r²SCAN-D4 10.1, LC-ωPBE-D3(BJ) 10.4, CCSD(T) 9.1 (on 188). Between like-charged cases that differ only in the ion or the ligand, the 2741 changes were off by 121% of their measured mean size, and 93% of the 1754 of a power of ten or more had the right sign. Within one oxidation state, the 2708 changes were off by 120% of their measured mean size, and 93% of the 1736 of a power of ten or more had the right sign. The check of ωB97M-V, whose marks were 2 powers of ten, 50% and 85%, was missed. For the 270 with a ligand that we class, like this one, as binding by one donor, the mean error was +6.9, with a standard deviation of 5.1. For the 16 with this case's charges, the mean error was +8.7, with a standard deviation of 4.2. For the 45 with this ion, the mean error was +8.0, with a standard deviation of 5.3. For the 30 with this ligand, the mean error was +6.5, with a standard deviation of 3.8.", "log₁₀ K of binding": {"ωB97M-V": 3.6, "PBE0-D3(BJ)": 3.4, "r²SCAN-D4": 4.6, "LC-ωPBE-D3(BJ)": 3.0}, "agreement": "The 4 methods agree in sign, and span 1.6, or 44% of ωB97M-V's value. They share the structures and the model of the water, whose errors aren't in that spread.", "in_another_continuum": {"ωB97M-V in C-PCM": 6.0}}], "free_energy's_parts_kJ_per_mol": {"ωB97M-V energy in a vacuum": -293.0, "ωB97M-V SMD solvation": 206.2, "B3LYP-D4 nuclear motion, with spin and symmetry": 66.5, "total with no outer waters": -20.3, "ωB97M-V change to the model with outer waters": 26.1, "total with 12 outer waters": 5.8}, "species": [{"species": "[Zn(H₂PO₄)₂(H₂O)₃]", "spin": "singlet", "coordination_number": 5, "shape": "trigonal bipyramidal", "opposite_each_other": ["H₂O and H₂O"], "bonds_to_the_centre": [{"donor": "phosphoryl O of H₂PO₄", "B3LYP-D4_lengths_Å": [1.985, 2.002], "ωB97M-V_bond_orders": [0.16, 0.16]}, {"donor": "H₂O", "B3LYP-D4_lengths_Å": [2.062, 2.136, 2.159], "ωB97M-V_bond_orders": [0.13, 0.11, 0.11]}], "ωB97M-V_charges_e": {"Zn": 1.57, "H₂PO₄, on average": -0.86, "H₂O, on average": 0.05}, "the_ligands'_movable_protons_are_on": {"phosphoryl O": 4}, "most_positive_proton": {"on": "O", "ωB97M-V_charge_e": 0.441, "B3LYP-D4_bond_length_Å": 0.972}, "ωB97M-V_levels_eV": {"highest filled": -10.614, "lowest empty": 0.365}, "ωB97M-V_dipole_D": 19.29, "ωB97M-V_SMD_solvation_energy_kJ_per_mol": -248.9, "B3LYP-D4_zero_point_energy_kJ_per_mol": 398.6, "symmetry_number": 2, "searched": {"relaxations by the learned potential": 924, "constitutions ranked by DFT": 88, "forms that DFT began to relax": 10}, "other_forms": [{"form": "[Zn(H₂PO₄)₂(H₂O)₄]", "spin": "singlet", "shape": "octahedral", "donors": {"phosphoryl O of H₂PO₄": 2, "H₂O": 4}, "the_ligands'_movable_protons_are_on": {"phosphoryl O": 4}, "free_energy_above_it_with_no_outer_waters_kJ_per_mol": {"ωB97M-V": 1.5, "PBE0-D3(BJ)": 8.3, "r²SCAN-D4": 2.0, "LC-ωPBE-D3(BJ)": 9.7}}], "forms_compared_with_outer_waters": {"about": "Each is from its own search, and as DFT left it. Their free energies are by ωB97M-V and the learned potential's vibrations, and are unsure by about 10 kJ/mol. ", "forms": [{"form": "[Zn(H₂PO₄)₂(H₂O)₃]", "spin": "singlet", "shape": "trigonal bipyramidal", "donors": {"phosphoryl O of H₂PO₄": 2, "H₂O": 3}, "the_ligands'_movable_protons_are_on": {"phosphoryl O": 4}, "free_energy_kJ_per_mol": 0}, {"form": "[Zn(H₂PO₄)₂(H₂O)₄]", "spin": "singlet", "shape": "octahedral", "donors": {"phosphoryl O of H₂PO₄": 2, "H₂O": 4}, "the_ligands'_movable_protons_are_on": {"phosphoryl O": 4}, "free_energy_kJ_per_mol": 11}]}, "its_clusters_with_outer_waters": [{"hydrogen_bonds_given_to_the_outer_waters": 7, "hydrogen_bonds_taken_from_them": 7, "ωB97M-V_charge_on_them_e": 0.19, "B3LYP-D4_bonds_to_the_centre_Å": {"phosphoryl O of H₂PO₄": [1.997, 2.012], "H₂O": [2.038, 2.129, 2.178]}, "ωB97M-V_chemical_potential_less_that_with_no_outer_waters_kJ_per_mol": -44.3}]}, {"species": "H₂PO₄⁻", "spin": "singlet", "the_ligands'_movable_protons_are_on": {"phosphoryl O": 2}, "most_positive_proton": {"on": "O", "ωB97M-V_charge_e": 0.425, "B3LYP-D4_bond_length_Å": 0.972}, "ωB97M-V_most_negative_donor's_charge_e": -1.15, "ωB97M-V_levels_eV": {"highest filled": -10.237, "lowest empty": 0.925}, "ωB97M-V_dipole_D": 7.3, "ωB97M-V_SMD_solvation_energy_kJ_per_mol": -314.3, "B3LYP-D4_zero_point_energy_kJ_per_mol": 95.9, "symmetry_number": 1, "searched": {"relaxations by the learned potential": 176, "constitutions ranked by DFT": 1, "forms that DFT began to relax": 2}, "its_clusters_with_outer_waters": [{"hydrogen_bonds_given_to_the_outer_waters": 2, "hydrogen_bonds_taken_from_them": 7, "ωB97M-V_charge_on_them_e": -0.21, "ωB97M-V_chemical_potential_less_that_with_no_outer_waters_kJ_per_mol": -25.5}, {"hydrogen_bonds_given_to_the_outer_waters": 2, "hydrogen_bonds_taken_from_them": 8, "ωB97M-V_charge_on_them_e": -0.24, "ωB97M-V_chemical_potential_less_that_with_no_outer_waters_kJ_per_mol": -30.9}, {"hydrogen_bonds_given_to_the_outer_waters": 2, "hydrogen_bonds_taken_from_them": 6, "ωB97M-V_charge_on_them_e": -0.21, "ωB97M-V_chemical_potential_less_that_with_no_outer_waters_kJ_per_mol": -27.9}]}, {"species": "[Zn(H₂PO₄)₃(H₂O)₃]⁻", "spin": "singlet", "coordination_number": 6, "shape": "octahedral", "opposite_each_other": ["H₂O and phosphoryl O of H₂PO₄", "H₂O and phosphoryl O of H₂PO₄", "H₂O and phosphoryl OH of H₂PO₄"], "bonds_to_the_centre": [{"donor": "phosphoryl O of H₂PO₄", "B3LYP-D4_lengths_Å": [2.061, 2.113], "ωB97M-V_bond_orders": [0.14, 0.12]}, {"donor": "phosphoryl OH of H₂PO₄", "B3LYP-D4_lengths_Å": [2.246], "ωB97M-V_bond_orders": [0.08]}, {"donor": "H₂O", "B3LYP-D4_lengths_Å": [2.114, 2.138, 2.155], "ωB97M-V_bond_orders": [0.11, 0.12, 0.11]}], "ωB97M-V_charges_e": {"Zn": 1.56, "H₂PO₄, on average": -0.86, "H₂O, on average": 0.01}, "the_ligands'_movable_protons_are_on": {"phosphoryl O, bound to the centre": 1, "phosphoryl O": 5}, "most_positive_proton": {"on": "O", "ωB97M-V_charge_e": 0.44, "B3LYP-D4_bond_length_Å": 0.973}, "ωB97M-V_levels_eV": {"highest filled": -10.278, "lowest empty": 0.481}, "ωB97M-V_dipole_D": 21.26, "ωB97M-V_SMD_solvation_energy_kJ_per_mol": -357.1, "B3LYP-D4_zero_point_energy_kJ_per_mol": 507.4, "symmetry_number": 1, "searched": {"relaxations by the learned potential": 396, "constitutions ranked by DFT": 32, "forms that DFT began to relax": 9}, "other_forms": [{"form": "[Zn(H₂PO₄)₃(H₂O)]⁻", "spin": "singlet", "shape": "tetrahedral", "donors": {"phosphoryl O of H₂PO₄": 3, "H₂O": 1}, "the_ligands'_movable_protons_are_on": {"phosphoryl O": 6}, "free_energy_above_it_with_no_outer_waters_kJ_per_mol": {"ωB97M-V": -11.0, "PBE0-D3(BJ)": -18.6, "r²SCAN-D4": -5.4, "LC-ωPBE-D3(BJ)": -23.3}}, {"form": "[Zn(H₂PO₄)₃(H₂O)₂]⁻", "spin": "singlet", "shape": "trigonal bipyramidal", "donors": {"phosphoryl O of H₂PO₄": 3, "H₂O": 2}, "the_ligands'_movable_protons_are_on": {"phosphoryl O": 6}, "free_energy_above_it_with_no_outer_waters_kJ_per_mol": {"ωB97M-V": 3.8, "PBE0-D3(BJ)": 1.5, "r²SCAN-D4": 7.8, "LC-ωPBE-D3(BJ)": 1.0}}], "B3LYP-D4_harmonic_wavenumbers_cm⁻¹": "63 70 78 80 90 94 95 108 112 117 126 135 139 147 154 159 171 181 189 206 211 228 258 275 287 298 326 351 358 384 386 395 398 407 446 470 481 484 494 498 503 508 511 514 571 588 600 658 696 787 801 824 834 842 857 858 884 889 899 905 991 1007 1032 1044 1057 1094 1126 1147 1164 1186 1240 1265 1581 1603 1676 3044 3116 3359 3402 3436 3448 3472 3741 3748 3748 3797 3822", "B3LYP-D4_atoms_Å": "Zn 0.000 0.000 0.000; O -0.693 0.765 1.995; P -2.219 0.851 2.536; O -2.278 0.761 4.021; O -2.692 2.313 2.104; O -2.918 -0.207 1.712; O 1.791 -0.266 0.985; P 2.524 0.947 1.518; O 1.711 1.867 2.394; O 3.158 1.753 0.292; O 3.802 0.510 2.353; O 0.583 1.935 -0.618; P -0.158 3.215 -0.264; O 0.162 4.351 -1.338; O 0.432 3.789 1.091; O -1.655 3.098 -0.221; O 0.702 -0.879 -1.789; O -0.902 -1.825 0.705; O -1.949 0.404 -0.781; H 0.037 1.270 2.432; H -2.356 2.611 1.209; H 2.428 1.975 -0.334; H 4.357 -0.169 1.931; H 1.109 4.544 -1.453; H 0.950 3.116 1.630; H 0.065 -1.467 -2.227; H 1.502 -1.416 -1.664; H -0.351 -2.271 1.369; H -1.694 -1.496 1.197; H -2.553 0.141 -0.046; H -2.007 1.388 -0.783", "forms_compared_with_outer_waters": {"about": "Each is from its own search, and as DFT left it. Their free energies are by ωB97M-V and the learned potential's vibrations, and are unsure by about 10 kJ/mol. ", "forms": [{"form": "[Zn(H₂PO₄)₃(H₂O)₃]⁻", "spin": "singlet", "shape": "octahedral", "donors": {"phosphoryl OH of H₂PO₄": 1, "phosphoryl O of H₂PO₄": 2, "H₂O": 3}, "the_ligands'_movable_protons_are_on": {"phosphoryl O, bound to the centre": 1, "phosphoryl O": 5}, "free_energy_kJ_per_mol": 0}, {"form": "[Zn(H₂PO₄)₃(H₂O)]⁻", "spin": "singlet", "shape": "tetrahedral", "donors": {"phosphoryl O of H₂PO₄": 3, "H₂O": 1}, "the_ligands'_movable_protons_are_on": {"phosphoryl O": 6}, "free_energy_kJ_per_mol": 12}]}, "its_clusters_with_outer_waters": [{"hydrogen_bonds_given_to_the_outer_waters": 5, "hydrogen_bonds_taken_from_them": 9, "ωB97M-V_charge_on_them_e": -0.1, "B3LYP-D4_bonds_to_the_centre_Å": {"phosphoryl O of H₂PO₄": [2.09, 2.104], "phosphoryl OH of H₂PO₄": [2.255], "H₂O": [2.081, 2.141, 2.172]}, "ωB97M-V_chemical_potential_less_that_with_no_outer_waters_kJ_per_mol": -46.3}], "the_first_cluster's_B3LYP-D4_atoms_Å": "Zn 0.000 0.000 0.000; O -0.930 0.812 1.887; P -2.487 0.810 2.307; O -2.639 0.713 3.795; O -3.021 2.230 1.845; O -3.067 -0.304 1.468; O 1.722 -0.020 1.185; P 2.337 1.275 1.704; O 1.361 2.139 2.471; O 2.939 2.082 0.468; O 3.585 0.969 2.597; O 0.421 1.955 -0.654; P -0.454 3.190 -0.421; O -0.145 4.287 -1.506; O -0.020 3.852 0.957; O -1.934 2.916 -0.449; O 0.968 -0.894 -1.611; O -0.765 -1.844 0.771; O -1.939 0.200 -0.960; H -0.278 1.374 2.371; H -2.664 2.520 0.946; H 2.227 2.219 -0.200; H 4.251 0.285 2.211; H 0.841 4.429 -1.703; H 0.506 3.256 1.565; H 0.306 -1.353 -2.187; H 1.651 -1.536 -1.343; H -0.246 -2.041 1.598; H -1.662 -1.617 1.094; H -2.575 -0.077 -0.257; H -2.075 1.176 -1.019; O -1.712 2.784 5.318; H -1.877 3.610 4.838; H -2.106 2.075 4.750; O 0.857 1.827 5.152; H 1.094 1.949 4.203; H -0.021 2.273 5.248; O 5.182 -0.781 1.613; H 5.889 -0.376 1.087; H 4.621 -1.276 0.965; O -1.260 -1.700 -2.907; H -1.352 -1.415 -3.829; H -1.697 -1.001 -2.375; O 3.231 -1.940 0.004; H 3.001 -2.803 0.381; H 2.663 -1.290 0.484; O -0.460 -0.645 4.950; H 0.101 0.152 5.087; H -1.284 -0.269 4.569; O 1.977 1.929 -2.978; H 2.644 1.233 -2.879; H 1.361 1.795 -2.224; O 0.839 -2.016 2.944; H 1.319 -1.305 2.473; H 0.363 -1.547 3.675; O 4.713 2.936 4.384; H 4.341 2.279 3.767; H 4.117 2.901 5.166; O 2.380 4.482 -2.128; H 2.436 3.556 -2.475; H 2.946 4.495 -1.340; O -5.548 -1.390 1.850; H -4.651 -1.000 1.712; H -5.562 -2.177 1.286; O 2.942 2.857 6.551; H 3.195 2.193 7.210; H 2.148 2.476 6.094"}], "run_times": ["a search by a learned potential (OrbMol-v2, with a cheap continuum), with single points by B3LYP-D4 in C-PCM water in PySCF (27 atoms): 474 s on 16 vCPUs (Intel Xeon).", "relaxation of the likeliest forms by B3LYP-D4 in C-PCM water, in PySCF, 3 runs (24 to 31 atoms): 196 to 1,313 s each on 16 vCPUs (AMD EPYC, Intel Xeon).", "a search by a learned potential (OrbMol-v2, with a cheap continuum), with single points and forces by B3LYP-D4 in C-PCM water in PySCF, 3 runs (27 to 31 atoms): 808 to 1,488 s each on 16 vCPUs (AMD EPYC).", "a search by a learned potential (OrbMol-v2, with a cheap continuum), with single points by B3LYP-D4 in C-PCM water in PySCF, 2 runs (3 to 7 atoms): 18 to 44 s each on 8 vCPUs (AMD EPYC).", "relaxation of the likeliest forms by B3LYP-D4 in C-PCM water, in PySCF, 2 runs (3 to 7 atoms): 17 to 50 s each on 4 vCPUs (AMD EPYC).", "vibrations by B3LYP-D4 in C-PCM water, in PySCF, 2 runs (3 to 7 atoms): 5 to 67 s each on 4 vCPUs (AMD EPYC).", "def2-TZVPD single points in PySCF, in four functionals in SMD water, and in ωB97M-V also in C-PCM and a vacuum, 3 runs (3 to 7 atoms): 11 to 94 s each on 4 vCPUs (AMD EPYC).", "def2-TZVPD single points in PySCF, in four functionals in SMD water, and in ωB97M-V also in C-PCM and a vacuum, 8 runs (24 to 28 atoms): 749 to 1,846 s each on 8 vCPUs (AMD EPYC, Intel Xeon).", "vibrations by B3LYP-D4 in C-PCM water, in PySCF, 2 runs (24 to 27 atoms): 982 to 2,042 s each on 16 vCPUs (AMD EPYC).", "a search of outer waters by a learned potential (OrbMol-v2, with a cheap continuum), 7 runs (43 to 67 atoms): 651 to 1,519 s each on 32 vCPUs (AMD EPYC, Intel Xeon).", "relaxation with outer waters by B3LYP-D4 in C-PCM water, in PySCF, 4 runs (60 to 67 atoms): 1,120 to 1,482 s each on 32 vCPUs (AMD EPYC).", "def2-TZVPD single points in PySCF, in three functionals in SMD water, 2 runs (60 to 63 atoms): 1,319 to 1,362 s each on 32 vCPUs (AMD EPYC).", "vibrations with outer waters by B3LYP-D4 in C-PCM water, in PySCF, 13 runs (43 to 67 atoms): 1,238 to 3,770 s each on 32 vCPUs (AMD EPYC, Intel Xeon).", "relaxation with outer waters by B3LYP-D4 in C-PCM water, in PySCF, 3 runs (43 atoms): 320 to 361 s each on 16 vCPUs (AMD EPYC, Intel Xeon).", "def2-TZVPD single points in PySCF, in three functionals in SMD water, 3 runs (43 atoms): 411 to 801 s each on 16 vCPUs (AMD EPYC).", "def2-TZVPD single points in PySCF, in four functionals in SMD water, and in ωB97M-V also in C-PCM and a vacuum (31 atoms): 762 s on 16 vCPUs (AMD EPYC).", "vibrations by B3LYP-D4 in C-PCM water, in PySCF, 3 runs (25 to 31 atoms): 854 to 1,682 s each on 32 vCPUs (AMD EPYC).", "def2-TZVPD single points in PySCF, in three functionals in SMD water, 2 runs (61 to 67 atoms): 1,149 to 1,593 s each on 60 vCPUs (Intel Xeon)."]}